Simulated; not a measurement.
{"formula": "Cu2In3Ga9", "space_group": "Immm", "property": "relaxed structure and formation energy", "method": {"name": "r²SCAN", "program": "dft", "known_error": "On alloys and other crystals with few anions or none in our tests, it missed measured formation enthalpies by 0.05 eV per atom and volumes by 1.5% on average. Its competing phases and elements may have used any of our builds. Put on one zero, their energies agreed within 0.13 meV per atom in nine of ten, but about one magnetic run in fifty ended in another state."}, "notes": ["A learned potential took the relaxation's first steps, and DFT finished it. No distortion of lower symmetry was looked for, except any that an order of spins or orbitals brings, so the crystal may be unstable against one.", "The hull is built from a list of measured and predicted phases of these elements, in the same method. Most of those were relaxed by a learned potential and then loosely by DFT, which in a few left the potential's cell as it was.", "In our tests the cohesive energies of 22 transition metals missed by 0.4 eV per atom on average, and a compound carries its elements' errors in proportion.", "The states at the Fermi level are averaged over about 0.1 eV.", "A label such as In1 counts that element's sites, in the structure's order.", "The formation energy is relative to fcc Cu, tetragonal In and α-Ga.", "Our list of phases has no other structure of this formula, so none was compared."], "values": {"formation_energy_eV_per_atom": 0.05, "energy_above_hull_meV_per_atom": 93, "cohesive_energy_eV_per_atom": 2.85, "band_gap_eV": 0.0, "states_at_fermi_level_per_eV_per_atom": 0.34, "unenhanced_sommerfeld_coefficient_mJ_per_K2_per_mol_of_atoms": 0.8, "density_g_per_cm3": 7.02, "volume_Å3_per_atom": 18.58, "magnetic_order": "none", "dimensions_of_bonding": 3, "is_polar": false, "nearest_neighbours_Å": {"Cu–Ga": 2.55, "Ga–Ga": 2.63, "In–Ga": 2.97}, "neighbours": {"Cu": "8 Ga (2 at 2.55, 4 at 2.59 and 2 at 3.08 Å) and 2 In at 3.09 Å", "In1": "12 Ga (8 at 3.16 and 4 at 3.32 Å)", "In2": "10 Ga (2 at 2.97, 4 at 3.11 and 4 at 3.13 Å) and 2 Cu at 3.09 Å", "Ga1": "4 Ga at 2.71 Å, 4 In at 2.97 Å and 4 Cu at 3.08 Å [distorted cuboctahedron]", "Ga2": "1 Cu at 2.55 Å, 4 Ga (1 at 2.63, 1 at 2.65 and 2 at 2.70 Å) and 4 In (2 at 3.11 and 2 at 3.16 Å)", "Ga3": "2 Cu at 2.59 Å, 5 Ga at 2.65 to 3.03 Å and 3 In (2 at 3.13 and 1 at 3.32 Å)"}, "shortest_distances_of_other_pairs_Å": {"In–In": 3.85}, "lowest_mixture_of_other_formulas": [{"formula": "CuGa2", "space_group": "Fm-3m", "share_of_atoms": 0.429, "formation_energy_eV_per_atom": -0.099, "structure_is_by_analogy": true}, {"formula": "Ga", "share_of_atoms": 0.357}, {"formula": "In", "share_of_atoms": 0.214}], "energy_above_that_mixture_meV_per_atom": 93}, "structure": {"cell": {"a": 4.195, "b": 10.41, "c": 11.913}, "sites": [["Cu", "4g", 0, 0.2828, 0], ["In", "2b", 0, 0.5, 0.5], ["In", "4j", 0.5, 0, 0.3232], ["Ga", "2c", 0.5, 0.5, 0], ["Ga", "8l", 0, 0.1263, 0.1646], ["Ga", "8l", 0, 0.2164, 0.3729]], "relaxed_in": "r²SCAN", "before_relaxation": {"source": "a calculated one from the Alexandria database", "space_group": "Immm", "cell": {"a": 4.27, "b": 10.656, "c": 12.019}, "sites": [["Cu", "4g", 0, 0.2897, 0], ["In", "2b", 0, 0.5, 0.5], ["In", "4j", 0.5, 0, 0.3202], ["Ga", "2c", 0.5, 0.5, 0], ["Ga", "8l", 0, 0.1267, 0.1614], ["Ga", "8l", 0, 0.2174, 0.372]]}}, "notes_on_the_results": {"notes": ["The CuGa₂ in the mixture lies 21 meV per atom below a measured form, which is in space group P4/mmm (COD 1524302).", "No moments survive from a start with parallel spins."]}, "run_times": {"relaxation_and_ground_state": ["The learned potential PET-MAD, first guess at the structure, which DFT may not use (14 atoms): 15 s on 4 vCPUs (AMD EPYC).", "r²SCAN single point, 2 runs (14 atoms): 12 s (135 k-points, light settings) and 21 s (40 k-points, spin-polarised) on 4 vCPUs (Intel Xeon).", "r²SCAN single point (14 atoms, 135 k-points, spin-polarised, light settings): 6 s on 16 vCPUs (AMD EPYC).", "r²SCAN relaxation, 2 runs (14 atoms): 12 s (375 k-points, 4 steps) and 26 s (160 k-points, 9 steps) on 16 vCPUs (AMD EPYC).", "r²SCAN single point with band energies (14 atoms, 192 k-points, bands at 166 k-points): 43 s on 16 vCPUs (Intel Xeon).", "Together these used 26 vCPU-minutes."]}}